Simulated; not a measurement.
{"formula": "BaAcPd2P2", "space_group": "P-3m1", "property": "optical response and colour of a metal", "method": {"name": "r²SCAN", "program": "dft", "known_error": "In our tests on 21 metals, its reflectance near 633 nm missed the measured one by 4 percentage points in the median, but by 19 to 28 in copper, TiN and AuAl₂, and in an earlier test by 38 in VN."}, "notes": ["The spectrum is that of independent particles, without local fields or spin–orbit coupling. The free electrons' damping isn't calculated, but taken as 0.1 eV. The transitions between bands are smeared by 0.1 eV, and their lifetimes, which would smooth peaks and dips, are left out.", "A reflectance is a flat surface's at normal incidence, and the colour is that of its mirror reflection in daylight. They and ε are means over polarisations. The film is free-standing and has that mean ε, and the sunlight is AM1.5G. The sphere is far smaller than the wavelength, and a value for a range is a mean over photon energy. The dip is the lowest clear local minimum from 390 to 750 nm, and its place is only rough.", "The lowest plasmon is taken as the first energy at which ε₁ rises through zero with an ε₂ under 2, or under 5 if that zero is sharp. The strongest peak of energy loss can lie far higher. Over 8 eV ε₁ often grazes zero, so the plasmon can be many eV wide, and another zero could have counted. Its energy hasn't been tested against measurement."], "structure": {"cell": {"a": 4.293, "c": 8.897}, "sites": [["Ba", "1a", 0, 0, 0], ["Ac", "1b", 0, 0, 0.5], ["Pd", "2d", "1/3", "2/3", 0.2595], ["P", "2d", "1/3", "2/3", 0.7355]], "relaxed_in": "r²SCAN", "starting_structure": "a calculated one from the Alexandria database"}, "values": {"unscreened_plasma_energy_of_free_electrons_eV": 3.49, "least_unscreened_plasma_energy_over_polarisations_eV": 0.6, "polarisation_of_plasmon_and_onset": "across c", "lowest_plasmon_eV": 12.39, "interband_onset_eV": null, "reflectance_percent": {"450 nm": 23, "550 nm": 43, "633 nm": 43, "650 nm": 42}, "permittivity_at_633_nm": {"ε1": 7.2, "ε2": 12}, "dip_in_reflectance": {"wavelength_nm": 450, "reflectance_percent": 23}, "interband_ε2": {"0.5 eV": 17, "0.75 eV": 14, "1 eV": 11, "1.25 eV": 4.5, "1.5 eV": 5.7, "2 eV": 13, "3 eV": 7.3, "5 eV": 7.7}, "colour_CIELAB": {"L*": 70, "a*": -3, "b*": 20, "C*": 20}, "sunlight_absorbed_by_an_opaque_piece_percent": 57, "daylight_through_a_10_nm_film_percent": 40, "width_of_hyperbolic_range_eV": 0.27, "absorption_of_a_small_sphere_in_water_um2_per_um3": {"400 to 700 nm": 18, "700 to 1350 nm": 8.7}, "mean_interband_ε2_from_800_to_2500_nm": 9.9}, "ground_state": {"method": "r²SCAN", "program": "dft", "energy_above_hull_meV_per_atom": 0, "magnetic_order": "none"}, "notes_on_the_results": {"notes": ["The free electrons' plasma energy is 3.49 eV (4.3 across c and 0.6 along c). The plasmon is given for light polarised across c, where the crystal conducts best. That polarisation's ε₁ first rises through zero at 1.43 eV, but with an ε₂ of 6.8 that is too damped to count as a plasmon. The lowest zero that is sharp, or has little loss, is the plasmon at 12.39 eV.", "Up to 8 eV, the mean ε₂ of the transitions between bands has local peaks of 17 at 0.6 eV, 13 at 2.0 eV and 9.7 at 4.1 eV. For light polarised across c, the ε₂ of the transitions between bands is already over 1 at 0.3 eV, the lowest energy that is looked at, so no onset is given. A clear window, in which it stays under 1 just above the plasmon, is looked for only where the plasmon lies under 5 eV.", "At 633 nm, depending on the polarisation, it reflects 42% across c and 45% along c, a contrast of 3 points.", "Between 0.5 and 5 eV, a small sphere of it in water absorbs with its most prominent peak at 2.56 eV, where its cross-section for each volume is 27 μm² per μm³ and ε is 0.39 + 4.9i for the polarisation that absorbs most. By 5 eV that cross-section has risen further, to 48. The sphere's plasmon needs ε₁ near −3.5 and a small ε₂.", "From 0.3 eV, the lowest energy that is looked at, to 0.57 eV the crystal is hyperbolic: ε₁ is negative for one polarisation and positive for another, and in both larger in size than ε₂. The loss matters least at 0.32 eV, where ε is −126 + 62i across c and 7.0 + 3.1i along c. Its upper end is set by the negative ε₁, and just beyond it ε is −33 + 34i across c."]}, "run_times": {"this_property": ["r²SCAN single point with independent-particle optics (6 atoms, 500 k-points, 68 empty bands, k·p interpolation between the k-points): 49 min on 4 vCPUs (Intel Xeon)."]}}